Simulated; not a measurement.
{"formula": "Mo3Se2S4", "space_group": "P-6m2", "property": "second-order optical susceptibility", "method": {"name": "r²SCAN perturbation theory to third order, for the electrons at low frequency with the ions held, on the structure from r²SCAN+rVV10", "program": "The DFT code, with our own scripts for the figures over directions", "known_error": "In our tests on CdTe, ZnGeP₂, GaAs and ZnO, whose gaps in r²SCAN are under 1.5 eV, the largest entries were 1.2, 1.2, 1.35 and 3.2 times those measured with infrared light (ZnO's by Zu et al., arXiv:2304.14532), and a smaller entry was far rougher."}, "notes": ["The response has local fields but no excitons, and keeps r²SCAN's own gap, which is about 1.1 eV on its k-mesh, though a mesh can miss the band edges.", "d is half of χ⁽²⁾, in Voigt's notation with x along a and z along c. Symmetry, and Kleinman's at low frequency, gives the entries that aren't listed, and all change sign in the inverted crystal.", "A powder's d is Kurtz and Perry's root mean square over orientations, which ignores phase matching. The largest d is a size, without its sign.", "A direction in square brackets is a lattice vector's."], "caution": "The crystal's structure or ground state is in some doubt; see the notes after the results.", "values": {"powder_d_pm_per_V": 4.86, "largest_d_with_pump_and_harmonic_polarised_alike_pm_per_V": 7.04, "light_polarised_for_that_d": "along [1 −1 0]", "d_pm_per_V": {"d22": 7.04}, "refractive_indices_for_light_polarised": {"across c": 3.846, "along c": 2.309}, "miller_ratio_pm_per_V": 0.004}, "structure": {"cell": {"a": 3.214, "c": 19.584}, "sites": [["Mo", "1a", 0, 0, 0], ["Mo", "2h", "1/3", "2/3", 0.3269], ["Se", "2h", "1/3", "2/3", 0.0863], ["S", "2g", 0, 0, 0.2481], ["S", "2g", 0, 0, 0.4057]], "relaxed_in": "r²SCAN+rVV10", "starting_structure": "a calculated one from the Alexandria database"}, "ground_state": {"method": "r²SCAN+rVV10", "program": "dft", "energy_above_hull_meV_per_atom": 20, "magnetic_order": "none"}, "notes_on_the_results": {"notes": ["Miller's ratio is the powder's d over the cube of the mean linear susceptibility. The run bounds its own numerical error at 0.02 pm/V in an entry of d.", "The remaining notes are on the crystal's structure and ground state.", "In a separate calculation of its elastic constants at 0 K, a strain lowered the structure's energy, so it came out mechanically unstable. These values are for it undistorted.", "At its size, the gap in r²SCAN+rVV10 is typically 20 to 40% too narrow, by our tests, and can be under half the real one."]}, "run_times": {"this_property": ["r²SCAN DFPT Raman tensors and χ⁽²⁾ with their ground state (9 atoms, 98 k-points, 507-point k-mesh for the density and further k-points of its own for the field's response): 3.4 min on 16 vCPUs (Intel Xeon)."]}}